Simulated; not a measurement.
{"series": "SiH4* + Cl* → SiH3* + HCl* on Mo₃Si(110)", "what_changes": "the layer that covers the face", "about": "These values are gathered from the members' own records, and the series may have further members that aren't given here. A pair of members is compared in the methods that have both. The methods disagree on it if two put it in opposite orders, each by more than any stated margin, and it's otherwise too close to tell if one is within that margin. Signs are counted likewise. A percentage is null where the mean size is within the margin. Agreement between methods doesn't show that they're right.", "quantities": [{"quantity": "the top above the reactants, in eV", "methods_and_checks": ["Plane-wave PAW DFT. rev-vdW-DF2 made the structures and vibrations, from starts that learned potentials proposed, and r²SCAN+rVV10, optB88-vdW and RPBE are single points on those structures. optB88-vdW is close kin to rev-vdW-DF2, so their agreement shows little. RPBE has no dispersion, so it binds large fragments too weakly, to the slab and to each other. A star marks what is adsorbed. Energies are electronic, with no zero-point energy unless they say so. PET-MAD ran with D3 dispersion. A covered cell keeps its whole layer, and no barrier to getting through that is counted. Against 15 barriers of small molecules on Ru, Rh, Ir and NiAl, derived from measurements (three are those of functionals that match molecular beams, one of them RPBE), the mean absolute error was 0.41 eV (46% of the mean size) in rev-vdW-DF2, 0.50 (55%) in r²SCAN+rVV10, 0.35 (39%) in optB88-vdW and 0.16 (18%) in RPBE. On average rev-vdW-DF2 put the 7 from the gas 0.56 eV (77%) too low, the 5 splittings on the surface 0.29 eV (31%) too low and the 3 recombinations 0.28 eV (22%) too high. In rev-vdW-DF2, 29 differences between them of over 0.2 eV (0.87 on average) were 58% off, and 86% had the right sign. So rev-vdW-DF2 missed our pass mark (0.2 eV and 25%, with differences under 50% off and 85% right in sign). RPBE met it. Trends between faces are barely tested. No measured case had a halogen, a precursor or a large ligand, or was on Mo or a silicide. That check is of clean faces. Among spectators only two values were checked, water's binding among O on Ru and CO's barrier to burning among O on Rh (with 0.44 of a layer, against the measured 0.5), and the mean absolute error was 0.18 eV (20% of the mean size) in rev-vdW-DF2, 0.33 (37%) in r²SCAN+rVV10, 0.18 (21%) in optB88-vdW and 0.27 (30%) in RPBE. These are too few for a pass."], "members": [{"member": "none", "rev-vdW-DF2": 1.37, "r²SCAN+rVV10": 1.44, "optB88-vdW": 1.36, "RPBE": 1.38}, {"member": "Cl*, 12 in the cell, or 8.9 a nm²", "note": "Its own record lists doubts. ", "rev-vdW-DF2": 2.03, "r²SCAN+rVV10": 2.22, "optB88-vdW": 2.24, "RPBE": 3.03}], "agreement": {"margin": 0.05, "all methods but RPBE": {"on_each_member's_sign": {"agree": 2, "disagree": 0}, "on_each_pair's_order": {"agree": 1, "disagree": 0}}, "all methods": {"on_each_member's_sign": {"agree": 2, "disagree": 0}, "on_each_pair's_order": {"agree": 1, "disagree": 0}}, "r²SCAN+rVV10 against rev-vdW-DF2": {"on_each_member's_sign": {"agree": 2, "disagree": 0}, "on_each_pair's_order": {"agree": 1, "disagree": 0}, "mean_difference": 0.13, "mean_absolute_difference_as_percent_of_the_mean_size": 7.6, "mean_absolute_difference_in_changes_between_members_as_percent_of_their_mean_size": 18.2}, "optB88-vdW against rev-vdW-DF2": {"on_each_member's_sign": {"agree": 2, "disagree": 0}, "on_each_pair's_order": {"agree": 1, "disagree": 0}, "mean_difference": 0.1, "mean_absolute_difference_as_percent_of_the_mean_size": 6.5, "mean_absolute_difference_in_changes_between_members_as_percent_of_their_mean_size": 33.3}, "RPBE against rev-vdW-DF2": {"on_each_member's_sign": {"agree": 2, "disagree": 0}, "on_each_pair's_order": {"agree": 1, "disagree": 0}, "mean_difference": 0.505, "mean_absolute_difference_as_percent_of_the_mean_size": 29.7, "mean_absolute_difference_in_changes_between_members_as_percent_of_their_mean_size": 150.0}}}]}